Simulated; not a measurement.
{"formula": "TlNpSe2Cl", "space_group": "P2_1/m", "property": "relaxed structure and formation energy", "method": {"name": "r²SCAN+rVV10", "program": "dft", "known_error": "On compounds of Pa to Cm in our tests, with or without rVV10, it missed over 50 measured formation enthalpies by 0.07 to 0.08 eV per atom and 147 volumes by 2.2% on average."}, "notes": ["A learned potential took the relaxation's first steps, and DFT finished it. No distortion of lower symmetry was looked for, except any that an order of spins or orbitals brings, so the crystal may be unstable against one.", "The values with spin–orbit coupling rest on a further run, with no atom moved and the spins started along c. All the others leave it out. With Pa to Cm we haven't tested the coupling's effect on the formation energy against measurement, and it can differ much between functionals and between programs.", "The hull is built from a list of measured and predicted phases of these elements, in the same method. Most of those were relaxed by a learned potential and then loosely by DFT, which in a few left the potential's cell as it was.", "In our tests the cohesive energies of Th to Cm missed by up to 1 eV per atom.", "Without spin–orbit coupling, which lowers free atoms of Tl, Pb, Bi and Po, the cohesive energy is too high.", "A label such as Se1 counts that element's sites, in the structure's order.", "The formation energy is relative to hcp Tl, α-Np, trigonal Se and Cl₂ molecules.", "Our list of phases has no other structure of this formula, so none was compared.", "A partly filled 5f shell has several states in r²SCAN, and a calculation can end in one that is up to 0.1 eV per atom above the lowest, with another gap and another ranking of the magnetic orders.", "The moments on neptunium are the spins alone, without the orbital moment, which opposes the spin and is usually as large or larger. The real moments on neptunium, and their order, may be quite different, or they may vanish.", "Neptunium has no stable isotope, so this crystal is radioactive.", "With spin–orbit coupling a gap in r²SCAN+rVV10 is usually too narrow, so it needn't be nearer the real one than the gap without.", "r²SCAN+rVV10 can choose the wrong magnetic order, or give one to a crystal that really has none."], "caution": "Some of these results are doubtful; see the notes after them.", "structure": {"cell": {"a": 8.747, "b": 4.145, "c": 8.922, "beta": 105.93}, "sites": [["Tl", "2e", 0.1884, 0.25, 0.2531], ["Np", "2e", 0.685, 0.25, 0.164], ["Se", "2e", 0.1165, 0.25, 0.8756], ["Se", "2e", 0.5402, 0.25, 0.8312], ["Cl", "2e", 0.7968, 0.25, 0.4625]], "relaxed_in": "r²SCAN+rVV10", "before_relaxation": {"source": "a calculated one from the Alexandria database", "space_group": "P2_1/m", "cell": {"a": 8.995, "b": 4.139, "c": 9.06, "beta": 104.45}, "sites": [["Tl", "2e", 0.1763, 0.25, 0.236], ["Np", "2e", 0.6705, 0.25, 0.1658], ["Se", "2e", 0.1297, 0.25, 0.8637], ["Se", "2e", 0.5494, 0.25, 0.8419], ["Cl", "2e", 0.7499, 0.25, 0.4587]]}}, "values": {"formation_energy_eV_per_atom": -1.423, "energy_above_hull_meV_per_atom": 64, "cohesive_energy_eV_per_atom": 4.22, "band_gap_eV": 0.9, "gap_is_direct": false, "least_direct_gap_eV": 0.96, "density_g_per_cm3": 6.78, "volume_Å3_per_atom": 31.1, "magnetic_order": "antiferromagnetic", "kind_of_order_is_decided_in_this_method": true, "net_moment_μB_per_formula_unit": 0.0, "formation_energy_with_spin_orbit_eV_per_atom": -1.385, "band_gap_with_spin_orbit_eV": 0.78, "dimensions_of_bonding": 3, "is_polar": false, "nearest_neighbours_Å": {"Np–Cl": 2.57, "Np–Se": 2.79, "Tl–Cl": 3.25}, "neighbours": {"Tl": "2 Cl at 3.25 Å and 5 Se (1 at 3.25, 2 at 3.32 and 2 at 3.39 Å)", "Np": "1 Cl at 2.57 Å and 5 Se (2 at 2.79, 2 at 2.87 and 1 at 2.89 Å) [NpClSe₅ octahedron, angles 85 to 96°]", "Se1": "2 Np at 2.79 Å (96° apart) and 3 Tl (1 at 3.25 and 2 at 3.32 Å)", "Se2": "3 Np (2 at 2.87 and 1 at 2.89 Å) and 2 Tl at 3.39 Å", "Cl": "1 Np at 2.57 Å and 2 Tl at 3.25 Å"}, "lowest_mixture_of_other_formulas": [{"formula": "Tl4NpSe4", "space_group": "C2/m", "share_of_atoms": 0.45, "formation_energy_eV_per_atom": -0.881, "structure_is_from": "Alexandria"}, {"formula": "NpCl3", "space_group": "P6_3/m", "share_of_atoms": 0.267, "formation_energy_eV_per_atom": -2.533, "structure_is_from": "the Materials Project"}, {"formula": "Np2Se5", "space_group": "P4_2/nmc", "share_of_atoms": 0.257, "formation_energy_eV_per_atom": -1.431, "structure_is_from": "the Materials Project"}, {"formula": "Np3Se5", "space_group": "Pnma", "share_of_atoms": 0.027, "formation_energy_eV_per_atom": -1.8, "structure_is_from": "the Materials Project"}], "energy_above_that_mixture_meV_per_atom": 64}, "notes_on_the_results": {"notes": ["The crystal's relaxation moved far from the starting structure.", "Through its 5 Se and 2 Cl, Tl shares faces with 2 Tl, edges with 2 Tl and 4 Np, and corners with 6 Np. Through its 5 Se and 1 Cl, Np shares edges with 4 Tl and 4 Np, and corners with 6 Tl.", "Its gap is called direct or indirect in the zone of the magnetic cell, which is twice as large as the crystal's primitive cell and folds its bands. r²SCAN puts the filled 5f levels of neptunium too high and the empty ones too low, so the real gap may be much wider than r²SCAN's.", "Spin–orbit coupling changes the gap by at most a third, and on average narrows the direct gaps by under a third of the least one, so the bands are taken not to be inverted by it. Its band edges weren't searched for again with spin–orbit coupling, so its gap with that may be too wide."]}, "run_times": {"relaxation_and_ground_state": ["The learned potential PET-OMat, first guess at the structure, which DFT may not use (10 atoms): 16 s on 4 vCPUs (Intel Xeon).", "r²SCAN+rVV10 single point (10 atoms, 36 k-points, spin-polarised): 58 s on 4 vCPUs (AMD EPYC).", "r²SCAN+rVV10 single point, 12 runs (spin-polarised, light settings): from 27 s (10 atoms, 100 k-points) to 6.0 min (20 atoms, 60 k-points) on 16 vCPUs (AMD EPYC), summing to 21 min.", "r²SCAN+rVV10 relaxation, 4 runs (spin-polarised): from 2.6 min (10 atoms, 300 k-points, 2 steps) to 9.2 min (20 atoms, 36 k-points, 8 steps) on 16 vCPUs (AMD EPYC), summing to 24 min.", "r²SCAN+rVV10 single point with band energies, 4 runs (20 atoms, spin-polarised): from 5.0 min (18 k-points, bands at 15 k-points) to 11 min (72 k-points, bands at 17 k-points) on 16 vCPUs (AMD EPYC), summing to 34 min.", "r²SCAN+rVV10+SOC single point with band energies (20 atoms, 18 k-points, bands at 15 k-points): 10 min on 16 vCPUs (AMD EPYC).", "Together these used 24 vCPU-hours."]}}